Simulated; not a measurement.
{"series": "Core levels of the products of the adsorption of Hacac on fluorinated crystalline oxides", "what_changes": "the oxide", "about": "These values are gathered from the members' own records, and the series may have further members that aren't given here. A pair of members is compared in the methods that have both. The methods disagree on it if two put it in opposite orders, each by more than any stated margin, and it's otherwise too close to tell if one is within that margin. Signs are counted likewise. A percentage is null where the mean size is within the margin. Agreement between methods doesn't show that they're right.", "quantities": [{"quantity": "O 1s binding energy from the clean face's vacuum level, in eV", "methods_and_checks": ["Plane-wave PAW DFT in VASP 6.6.1, as the difference of total energies with and without a core hole, corrected on a surface for the hole's periodic images. Each functional takes the same structure, which r²SCAN+rVV10 in our DFT code relaxed, mostly from a learned potential's proposal. Each element's binding energies are tied to one measured line, so the functionals' agreement on their size shows little, and it's their changes between members that test them. The runs have a frozen core, and on our test molecules r²SCAN's 2p shifts of Al, Si, P and S were on average 6 to 7% larger than all-electron PySCF's, by up to 0.6 eV, and some metals' were off by as large a share or more. A small shift whose initial- and final-state parts nearly cancel can be off by a larger one. A member with unlike atoms of an element gives the sort that its note names. Unless the quantity names an element, that atom can be of another element from one member to the next, as the one that binds comes first. Outside metals each face has its own zero, its vacuum level, so a change of binding energy between faces includes that of their potentials, and spectra wouldn't show it as it stands. Members can differ in their site and coverage, and their own records have the known errors."], "members": [{"member": "fluorinated wurtzite ZnO(10-10), with 11.9 F per nm²", "note": "1s of O in C5H7O2, bonded to C, and to 2 Zn of the surface; its sort is unchecked against measurements", "r²SCAN": 538.1, "HSE06": 538.15, "PBEsol": 538.03}, {"member": "fluorinated bixbyite Y₂O₃(111), with 3.1 bridging F per nm²", "note": "1s of O in C5H7O2, bonded to C, and to 2 Y of the surface; its sort is unchecked against measurements", "r²SCAN": 536.5, "HSE06": 536.43, "PBEsol": 536.57}, {"member": "fluorinated bixbyite In₂O₃(111), with 3.4 bridging F per nm²", "note": "1s of O in C5H7O2, bonded to C, and to In of the surface; its sort is unchecked against measurements", "r²SCAN": 536.86, "HSE06": 536.8, "PBEsol": 536.91}], "agreement": {"margin": 0.1, "all methods": {"on_each_member's_sign": {"agree": 3, "disagree": 0}, "on_each_pair's_order": {"agree": 3, "disagree": 0}}, "HSE06 against r²SCAN": {"on_each_member's_sign": {"agree": 3, "disagree": 0}, "on_each_pair's_order": {"agree": 3, "disagree": 0}, "mean_difference": -0.0267, "mean_absolute_difference_as_percent_of_the_mean_size": 0.0, "mean_absolute_difference_in_changes_between_members_as_percent_of_their_mean_size": 7.5}, "PBEsol against r²SCAN": {"on_each_member's_sign": {"agree": 3, "disagree": 0}, "on_each_pair's_order": {"agree": 3, "disagree": 0}, "mean_difference": 0.0167, "mean_absolute_difference_as_percent_of_the_mean_size": 0.0, "mean_absolute_difference_in_changes_between_members_as_percent_of_their_mean_size": 8.8}}}, {"quantity": "shift from free Hacac's O bonded to C, in eV", "methods_and_checks": ["Plane-wave PAW DFT in VASP 6.6.1, as the difference of total energies with and without a core hole, corrected on a surface for the hole's periodic images. Each functional takes the same structure, which r²SCAN+rVV10 in our DFT code relaxed, mostly from a learned potential's proposal. Each element's binding energies are tied to one measured line, so the functionals' agreement on their size shows little, and it's their changes between members that test them. The runs have a frozen core, and on our test molecules r²SCAN's 2p shifts of Al, Si, P and S were on average 6 to 7% larger than all-electron PySCF's, by up to 0.6 eV, and some metals' were off by as large a share or more. A small shift whose initial- and final-state parts nearly cancel can be off by a larger one. A member with unlike atoms of an element gives the sort that its note names. Unless the quantity names an element, that atom can be of another element from one member to the next, as the one that binds comes first. Outside metals each face has its own zero, its vacuum level, so a change of binding energy between faces includes that of their potentials, and spectra wouldn't show it as it stands. Members can differ in their site and coverage, and their own records have the known errors."], "members": [{"member": "fluorinated wurtzite ZnO(10-10), with 11.9 F per nm²", "note": "1s of O in C5H7O2, bonded to C, and to 2 Zn of the surface; counted from free Hacac's O bonded to C; its sort is unchecked against measurements", "r²SCAN": 0.89, "HSE06": 0.96, "PBEsol": 0.7}, {"member": "fluorinated bixbyite Y₂O₃(111), with 3.1 bridging F per nm²", "note": "1s of O in C5H7O2, bonded to C, and to 2 Y of the surface; counted from free Hacac's O bonded to C; its sort is unchecked against measurements", "r²SCAN": -0.71, "HSE06": -0.75, "PBEsol": -0.76}, {"member": "fluorinated bixbyite In₂O₃(111), with 3.4 bridging F per nm²", "note": "1s of O in C5H7O2, bonded to C, and to In of the surface; counted from free Hacac's O bonded to C; its sort is unchecked against measurements", "r²SCAN": -0.35, "HSE06": -0.39, "PBEsol": -0.42}], "agreement": {"margin": 0.1, "all methods": {"on_each_member's_sign": {"agree": 3, "disagree": 0}, "on_each_pair's_order": {"agree": 3, "disagree": 0}}, "HSE06 against r²SCAN": {"on_each_member's_sign": {"agree": 3, "disagree": 0}, "on_each_pair's_order": {"agree": 3, "disagree": 0}, "mean_difference": -0.00333, "mean_absolute_difference_as_percent_of_the_mean_size": 7.7, "mean_absolute_difference_in_changes_between_members_as_percent_of_their_mean_size": 6.9}, "PBEsol against r²SCAN": {"on_each_member's_sign": {"agree": 3, "disagree": 0}, "on_each_pair's_order": {"agree": 3, "disagree": 0}, "mean_difference": -0.103, "mean_absolute_difference_as_percent_of_the_mean_size": 15.9, "mean_absolute_difference_in_changes_between_members_as_percent_of_their_mean_size": 8.8}}}, {"quantity": "C 1s binding energy from the clean face's vacuum level, in eV", "methods_and_checks": ["Plane-wave PAW DFT in VASP 6.6.1, as the difference of total energies with and without a core hole, corrected on a surface for the hole's periodic images. Each functional takes the same structure, which r²SCAN+rVV10 in our DFT code relaxed, mostly from a learned potential's proposal. Each element's binding energies are tied to one measured line, so the functionals' agreement on their size shows little, and it's their changes between members that test them. The runs have a frozen core, and on our test molecules r²SCAN's 2p shifts of Al, Si, P and S were on average 6 to 7% larger than all-electron PySCF's, by up to 0.6 eV, and some metals' were off by as large a share or more. A small shift whose initial- and final-state parts nearly cancel can be off by a larger one. A member with unlike atoms of an element gives the sort that its note names. Unless the quantity names an element, that atom can be of another element from one member to the next, as the one that binds comes first. Outside metals each face has its own zero, its vacuum level, so a change of binding energy between faces includes that of their potentials, and spectra wouldn't show it as it stands. Members can differ in their site and coverage, and their own records have the known errors."], "members": [{"member": "fluorinated wurtzite ZnO(10-10), with 11.9 F per nm²", "note": "1s of C in C5H7O2, bonded to O and 2 C; its sort is unchecked against measurements", "r²SCAN": 293.1, "HSE06": 293.44, "PBEsol": 292.9}, {"member": "fluorinated bixbyite Y₂O₃(111), with 3.1 bridging F per nm²", "note": "1s of C in C5H7O2, bonded to O and 2 C; its own record has a doubt; its sort is unchecked against measurements. Its energy was slow to settle, probably as electrons drifted into a level that the hole pulls down, so every functional's value may include some or all of that transfer.", "HSE06": 292.08, "PBEsol": 291.77}, {"member": "fluorinated bixbyite In₂O₃(111), with 3.4 bridging F per nm²", "note": "1s of C in C5H7O2, bonded to O and 2 C; its sort is unchecked against measurements", "r²SCAN": 292.31, "HSE06": 292.51, "PBEsol": 292.24}]}, {"quantity": "shift from free Hacac's C bonded to O and 2 C, in eV", "methods_and_checks": ["Plane-wave PAW DFT in VASP 6.6.1, as the difference of total energies with and without a core hole, corrected on a surface for the hole's periodic images. Each functional takes the same structure, which r²SCAN+rVV10 in our DFT code relaxed, mostly from a learned potential's proposal. Each element's binding energies are tied to one measured line, so the functionals' agreement on their size shows little, and it's their changes between members that test them. The runs have a frozen core, and on our test molecules r²SCAN's 2p shifts of Al, Si, P and S were on average 6 to 7% larger than all-electron PySCF's, by up to 0.6 eV, and some metals' were off by as large a share or more. A small shift whose initial- and final-state parts nearly cancel can be off by a larger one. A member with unlike atoms of an element gives the sort that its note names. Unless the quantity names an element, that atom can be of another element from one member to the next, as the one that binds comes first. Outside metals each face has its own zero, its vacuum level, so a change of binding energy between faces includes that of their potentials, and spectra wouldn't show it as it stands. Members can differ in their site and coverage, and their own records have the known errors."], "members": [{"member": "fluorinated wurtzite ZnO(10-10), with 11.9 F per nm²", "note": "1s of C in C5H7O2, bonded to O and 2 C; counted from free Hacac's C bonded to O and 2 C (the mean of 2 such atoms, at 292.87 eV in r²SCAN); its sort is unchecked against measurements", "r²SCAN": 0.23, "HSE06": 0.39, "PBEsol": 0.05}, {"member": "fluorinated bixbyite Y₂O₃(111), with 3.1 bridging F per nm²", "note": "1s of C in C5H7O2, bonded to O and 2 C; counted from free Hacac's C bonded to O and 2 C (the mean of 2 such atoms, at 292.87 eV in r²SCAN); its own record has a doubt; its sort is unchecked against measurements. Its energy was slow to settle, probably as electrons drifted into a level that the hole pulls down, so every functional's value may include some or all of that transfer.", "HSE06": -0.96, "PBEsol": -1.08}, {"member": "fluorinated bixbyite In₂O₃(111), with 3.4 bridging F per nm²", "note": "1s of C in C5H7O2, bonded to O and 2 C; counted from free Hacac's C bonded to O and 2 C (the mean of 2 such atoms, at 292.87 eV in r²SCAN); its sort is unchecked against measurements", "r²SCAN": -0.56, "HSE06": -0.54, "PBEsol": -0.61}]}, {"quantity": "shift from free Hacac's C bonded to 3 H and C, in eV", "methods_and_checks": ["Plane-wave PAW DFT in VASP 6.6.1, as the difference of total energies with and without a core hole, corrected on a surface for the hole's periodic images. Each functional takes the same structure, which r²SCAN+rVV10 in our DFT code relaxed, mostly from a learned potential's proposal. Each element's binding energies are tied to one measured line, so the functionals' agreement on their size shows little, and it's their changes between members that test them. The runs have a frozen core, and on our test molecules r²SCAN's 2p shifts of Al, Si, P and S were on average 6 to 7% larger than all-electron PySCF's, by up to 0.6 eV, and some metals' were off by as large a share or more. A small shift whose initial- and final-state parts nearly cancel can be off by a larger one. A member with unlike atoms of an element gives the sort that its note names. Unless the quantity names an element, that atom can be of another element from one member to the next, as the one that binds comes first. Outside metals each face has its own zero, its vacuum level, so a change of binding energy between faces includes that of their potentials, and spectra wouldn't show it as it stands. Members can differ in their site and coverage, and their own records have the known errors."], "members": [{"member": "fluorinated wurtzite ZnO(10-10), with 11.9 F per nm²", "note": "1s of C in C5H7O2, bonded to 3 H and C; counted from free Hacac's C bonded to 3 H and C (the mean of 2 such atoms, at 291.05 eV in r²SCAN, which lie from 290.88 to 291.21); its sort is unchecked against measurements", "r²SCAN": -0.13, "HSE06": -0.03, "PBEsol": -0.27}, {"member": "fluorinated bixbyite Y₂O₃(111), with 3.1 bridging F per nm²", "note": "1s of C in C5H7O2, bonded to 3 H and C; counted from free Hacac's C bonded to 3 H and C (the mean of 2 such atoms, at 291.05 eV in r²SCAN, which lie from 290.88 to 291.21); its sort is unchecked against measurements", "r²SCAN": -1.01, "HSE06": -0.99}, {"member": "fluorinated bixbyite In₂O₃(111), with 3.4 bridging F per nm²", "note": "1s of C in C5H7O2, bonded to 3 H and C; counted from free Hacac's C bonded to 3 H and C (the mean of 2 such atoms, at 291.05 eV in r²SCAN, which lie from 290.88 to 291.21); its sort is unchecked against measurements", "PBEsol": -0.86}]}, {"quantity": "shift from free Hacac's C bonded to H and 2 C, in eV", "methods_and_checks": ["Plane-wave PAW DFT in VASP 6.6.1, as the difference of total energies with and without a core hole, corrected on a surface for the hole's periodic images. Each functional takes the same structure, which r²SCAN+rVV10 in our DFT code relaxed, mostly from a learned potential's proposal. Each element's binding energies are tied to one measured line, so the functionals' agreement on their size shows little, and it's their changes between members that test them. The runs have a frozen core, and on our test molecules r²SCAN's 2p shifts of Al, Si, P and S were on average 6 to 7% larger than all-electron PySCF's, by up to 0.6 eV, and some metals' were off by as large a share or more. A small shift whose initial- and final-state parts nearly cancel can be off by a larger one. A member with unlike atoms of an element gives the sort that its note names. Unless the quantity names an element, that atom can be of another element from one member to the next, as the one that binds comes first. Outside metals each face has its own zero, its vacuum level, so a change of binding energy between faces includes that of their potentials, and spectra wouldn't show it as it stands. Members can differ in their site and coverage, and their own records have the known errors."], "members": [{"member": "fluorinated wurtzite ZnO(10-10), with 11.9 F per nm²", "note": "1s of C in C5H7O2, bonded to H and 2 C; counted from free Hacac's C bonded to H and 2 C; its sort is unchecked against measurements", "r²SCAN": 0.3, "HSE06": 0.41, "PBEsol": 0.15}, {"member": "fluorinated bixbyite Y₂O₃(111), with 3.1 bridging F per nm²", "note": "1s of C in C5H7O2, bonded to H and 2 C; counted from free Hacac's C bonded to H and 2 C; its sort is unchecked against measurements", "PBEsol": -1.06}, {"member": "fluorinated bixbyite In₂O₃(111), with 3.4 bridging F per nm²", "note": "1s of C in C5H7O2, bonded to H and 2 C; counted from free Hacac's C bonded to H and 2 C; its sort is unchecked against measurements", "r²SCAN": -0.59, "HSE06": -0.61, "PBEsol": -0.62}]}, {"quantity": "shift from the substrate's own line, of a surface atom that the species has changed, in eV", "methods_and_checks": ["Plane-wave PAW DFT in VASP 6.6.1, as the difference of total energies with and without a core hole, corrected on a surface for the hole's periodic images. Each functional takes the same structure, which r²SCAN+rVV10 in our DFT code relaxed, mostly from a learned potential's proposal. Each element's binding energies are tied to one measured line, so the functionals' agreement on their size shows little, and it's their changes between members that test them. The runs have a frozen core, and on our test molecules r²SCAN's 2p shifts of Al, Si, P and S were on average 6 to 7% larger than all-electron PySCF's, by up to 0.6 eV, and some metals' were off by as large a share or more. A small shift whose initial- and final-state parts nearly cancel can be off by a larger one. A member with unlike atoms of an element gives the sort that its note names. Unless the quantity names an element, that atom can be of another element from one member to the next, as the one that binds comes first. Outside metals each face has its own zero, its vacuum level, so a change of binding energy between faces includes that of their potentials, and spectra wouldn't show it as it stands. Members can differ in their site and coverage, and their own records have the known errors."], "members": [{"member": "fluorinated wurtzite ZnO(10-10), with 11.9 F per nm²", "note": "2p3/2 of surface Zn bonded to O and 2 F, and to O of the species; its sort is unchecked against measurements", "r²SCAN": -0.02, "HSE06": -0.06, "PBEsol": -0.05}, {"member": "fluorinated bixbyite Y₂O₃(111), with 3.1 bridging F per nm²", "note": "3d5/2 of surface Y bonded to 5 O, and to 2 O of the species; its sort is unchecked against measurements", "r²SCAN": 0.5, "HSE06": 0.53, "PBEsol": 0.46}, {"member": "fluorinated bixbyite In₂O₃(111), with 3.4 bridging F per nm²", "note": "3d5/2 of surface In bonded to 5 O, and to O of the species; the mean of 1 at 0.19 and 1 at 0.61 in r²SCAN; its sort is unchecked against measurements", "r²SCAN": 0.4, "HSE06": 0.41, "PBEsol": 0.36}], "agreement": {"margin": 0.1, "all methods": {"on_each_member's_sign": {"agree": 2, "disagree": 0, "too_close_to_tell": 1}, "on_each_pair's_order": {"agree": 2, "disagree": 0, "too_close_to_tell": 1}}, "HSE06 against r²SCAN": {"on_each_member's_sign": {"agree": 2, "disagree": 0, "too_close_to_tell": 1}, "on_each_pair's_order": {"agree": 2, "disagree": 0, "too_close_to_tell": 1}, "mean_difference": 0.0, "mean_absolute_difference_as_percent_of_the_mean_size": 8.7, "mean_absolute_difference_in_changes_between_members_as_percent_of_their_mean_size": 13.5}, "PBEsol against r²SCAN": {"on_each_member's_sign": {"agree": 2, "disagree": 0, "too_close_to_tell": 1}, "on_each_pair's_order": {"agree": 2, "disagree": 0, "too_close_to_tell": 1}, "mean_difference": -0.0367, "mean_absolute_difference_as_percent_of_the_mean_size": 12.0, "mean_absolute_difference_in_changes_between_members_as_percent_of_their_mean_size": 1.9}}}]}